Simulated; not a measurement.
{"formula": "Y2Ni16Ga", "space_group": "R3m", "property": "magnetic ground state among collinear orders", "method": {"name": "r²SCAN", "program": "dft", "known_error": "On metals of V to Ni other than oxides and halides in our tests, it told rightly whether a magnet has a net moment or is an antiferromagnet in 82 of 96, made strong magnets' net moments 14% too large on average, and gave moments to 13 of 22 that have no magnetic order. Its competing phases and elements may have used any of our builds. Put on one zero, their energies agreed within 0.13 meV per atom in nine of ten, but about one magnetic run in fifty ended in another state."}, "notes": ["The moments are spins alone, and a site's is that within a sphere whose radius is about 0.4 of its atom's shortest bond.", "A label such as Y1 counts that element's sites, in the structure's order.", "Moments that are too large can reverse the polarisation's sign, as they do in iron.", "In our tests r²SCAN made most magnetic metals' net moments too large, a few by over half. A weak moment can be several times too large, and even a large one may not be real."], "caution": "Some of these results are doubtful; see the notes after them.", "structure": {"cell": {"a": 8.231, "c": 12.015}, "sites": [["Y", "3a", 0, 0, 0], ["Y", "3a", 0, 0, 0.3129], ["Ni", "3a", 0, 0, 0.5535], ["Ni", "9b", 0.1675, 0.8325, 0.1425], ["Ni", "9b", 0.1671, 0.8329, 0.4872], ["Ni", "9b", 0.166, 0.834, 0.8318], ["Ni", "18c", -0.0001, 0.2961, 0.6531], ["Ga", "3a", 0, 0, 0.7471]], "relaxed_in": "r²SCAN", "starting_structure": "a calculated one from the Alexandria database"}, "values": {"magnetic_order": "ferromagnetic", "kind_of_order_is_decided_in_this_method": true, "net_moment_μB_per_formula_unit": 6.54, "magnetisation_T": 0.32, "site_moments_μB": {"Y1": -0.08, "Y2": -0.08, "Ni1": 0.36, "Ni2": 0.5, "Ni3": 0.49, "Ni4": 0.47, "Ni5": 0.51}, "spin_polarisation_at_fermi_level_percent": -63, "list_of_orders": [{"order": "parallel spins", "energy_meV_per_magnetic_atom": 0}, {"order": "no moments", "energy_meV_per_magnetic_atom": 29}]}, "ground_state": {"method": "r²SCAN", "program": "dft", "energy_above_hull_meV_per_atom": 29}, "notes_on_the_results": {"notes": ["By their coarse meshes of k-points, the list's energies can be several meV off.", "The polarisation is averaged over about 0.1 eV, and is negative since it favours the minority spin.", "This is the lowest state found from 11 collinear starts. The list's distances and energies, per Ni, are from rougher runs with fewer k-points, on the structure relaxed from parallel spins. With the two compared states relaxed and with the full k-points, the best other state lies 28 meV per Ni higher."]}}